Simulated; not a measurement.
{"material": "Mo3Ir", "space_group": "Pm-3n (223)", "method": "Plane-wave PAW DFT in our DFT code, on a perfect, fully ordered crystal, which may really be disordered, or stable only at another pressure or temperature. The main method, r²SCAN, relaxed it at 0 K within its space group, and searched its primitive cell for a lower electronic or magnetic state. Its Fermi surface is in r²SCAN, PBEsol, LAK (the meta-GGA of Lebeda, Aschebrock and Kümmel), HSE06 and r²SCAN with spin–orbit coupling, all from that structure and any moments, with no further search. Spin–orbit coupling is left out unless it's named. The interpolated bands were cut into sheets at a row of energies, for a thermal mean at 295 K, and Chambers's formula was summed over the electrons' semiclassical orbits on them, without magnetic breakdown. Except in any section on phonons, the scattering isn't calculated. Every state is assumed to have either the same mean free path λ or the same relaxation time, whose size then cancels from the weak-field Hall coefficient. In r²SCAN, PBEsol, LAK, HSE06 and r²SCAN with spin–orbit coupling the sheets are the program's coarser ones, since the run with the usual ones failed. The Hall tensors for assumed scattering in r²SCAN, PBEsol, LAK, HSE06 and r²SCAN with spin–orbit coupling, at 295 K, and any bands' parts of them, come instead from further runs, in which our own code summed the weak-field limit of Chambers's formula over the sheets' triangles, with no orbits. Those sheets were cut at the usual accuracy.", "definitions": "The Hall tensor R is that of E = (R B) × J, and is negative for electrons. Its mean is a third of its trace. The Hall density is 1/|eR|, from that mean, and counts the carriers only for a single round pocket. ρλ is the resistivity times an equal path, and its mean is that of the mean conductivity. The Hall mobility is the size of the mean R over the mean resistivity, so in an anisotropic metal it mixes directions. It's left out where the anisotropy is extreme, or puts it above the mobility for every choice of axes. The ballistic conductance is per area of the named plane. x lies along a, y in the plane of a and b, and z at right angles to both.", "tests": "Our tests, as shares of a Hall tensor's largest component (or of 0.5e-10 m³/C, if that is more), for assumed scattering: in the main method, finer meshes and sheets moved about 4,000 metals' tensors at 0 K by a median 0.3%, about one in 100 by over 10%, and the worst by 56%. Our own sum over the triangles stands in for the orbits where the usual sheets failed, where ρλ differs over tenfold between directions, or where the tensors at 0 and 295 K lie very far apart. In PBEsol, VASP with BoltzTraP2 repeated 131 cells of up to 8 atoms within a median 2.5% for equal paths and 5% for equal times, though a tenth were over about 20% off, and the worst 73%. The finer settings moved the mean transverse magnetoresistance at 100 T nm by a median 0.3% of itself and up to 20%, where it's over 0.001%. HSE06's k-mesh is twice as coarse as the others', and neither it nor the phonons' meshes were tested.", "lab_check": "Our Hall coefficients missed their lab check, which was fixed beforehand for equal paths. In 15 nonmagnetic compounds at room temperature, two of them silicides and none an aluminide, the main method's differed from the measured ones by a median 59%, with one sign wrong, and 5 of 14 elements' signs were wrong too. For equal times the compounds' differed by 57%, with no sign wrong. With the phonons' own scattering they differed by 39%, with no sign wrong, in the 14 that gave a value. Most of the measurements are of films or were read off figures, and three doubtful ones were left out. Other studies of three of our worst misses, which we looked for only afterwards, differ from those used by up to tenfold and lie nearer to ours, so these figures may overstate our errors up to twofold.", "series": ["The Ir–Mo system: Hall coefficients", "Crystals in Pm-3n with 2 Ir and 6 X in the primitive cell: Hall coefficients", "Crystals in Pm-3n with 6 Mo and 2 X in the primitive cell: Hall coefficients"], "doubts": ["Some of these results are doubtful; see the notes after them."], "with_the_phonons'_scattering": {"method": "The linearised Boltzmann equation was solved at 295 K, at each functional's own 0 K lattice and without spin–orbit coupling, with harmonic phonons and their couplings from density-functional perturbation theory. It leaves out thermal expansion, anharmonicity, defects and all other scattering. The mean free path is ρλ over the resistivity, averaged over three axes.", "no_result": {"r²SCAN": "Its harmonic phonons have imaginary modes, of up to 6.4i meV, beside which the scattering has no converged value."}}, "Hall_coefficient_at_295_K_for_assumed_scattering_1e-10_m3_C": {"r²SCAN": {"equal_mean_free_paths": 0.496, "equal_relaxation_times": -0.428}, "PBEsol": {"equal_mean_free_paths": 0.604, "equal_relaxation_times": -0.204}, "LAK": {"equal_mean_free_paths": 0.113, "equal_relaxation_times": -1.99}, "HSE06": {"equal_mean_free_paths": -0.18, "equal_relaxation_times": -2.41}, "r²SCAN with spin–orbit coupling": {"equal_mean_free_paths": -0.252, "equal_relaxation_times": -1.14}}, "its_mean_for_equal_paths": {"sign": "The methods disagree on its sign.", "range_across_methods_1e-10_m3_C": 0.856, "as_percent_of_their_mean_size": 260.0, "equal_times_give_the_opposite_sign_in": ["r²SCAN", "PBEsol", "LAK"]}, "from_that_mean": {"HSE06": {"sign": "as of electrons", "Hall_density_1e22_per_cm3": 34.6, "Hall_density_per_atom": 5.31, "Hall_mobility_for_each_nm_of_path_cm2_V_s": 0.171}, "r²SCAN with spin–orbit coupling": {"sign": "as of electrons", "Hall_density_1e22_per_cm3": 24.7, "Hall_density_per_atom": 3.79, "Hall_mobility_for_each_nm_of_path_cm2_V_s": 0.228}}, "by_band_in_r²SCAN_for_equal_paths": {"about": "The bands near the Fermi level, upwards in energy, but for those with next to no part. Two that a screw axis sticks together on a face of the zone count as one.", "bands": [{"percent_of_the_conductivity": 0.7, "part_of_the_mean_Hall_coefficient_1e-10_m3_C": 0.19}, {"percent_of_the_conductivity": 7.0, "part_of_the_mean_Hall_coefficient_1e-10_m3_C": 1.42}, {"percent_of_the_conductivity": 44.1, "part_of_the_mean_Hall_coefficient_1e-10_m3_C": 0.909}, {"percent_of_the_conductivity": 31.8, "part_of_the_mean_Hall_coefficient_1e-10_m3_C": -0.942}, {"percent_of_the_conductivity": 15.9, "part_of_the_mean_Hall_coefficient_1e-10_m3_C": -0.949}, {"percent_of_the_conductivity": 0.6, "part_of_the_mean_Hall_coefficient_1e-10_m3_C": -0.134}]}, "magnetoresistance": {"about": "The rise of the resistivity in a field, in % and to no finer than 0.001, for equal paths. It depends only on the field times the path. A mean is over fields and currents along x, y and z. These values have no lab check.", "transverse_mean": {"r²SCAN": {"100 T nm": 4.2, "1000 T nm": 75.0}, "PBEsol": {"100 T nm": 3.9, "1000 T nm": 76.0}, "LAK": {"100 T nm": 4.4, "1000 T nm": 73.0}, "HSE06": {"100 T nm": 4.2, "1000 T nm": 71.0}, "r²SCAN with spin–orbit coupling": {"100 T nm": 2.9, "1000 T nm": 64.0}}, "longitudinal_mean": {"r²SCAN": {"100 T nm": 2.0, "1000 T nm": 20.0}, "PBEsol": {"100 T nm": 1.9, "1000 T nm": 20.0}, "LAK": {"100 T nm": 2.0, "1000 T nm": 21.0}, "HSE06": {"100 T nm": 2.0, "1000 T nm": 21.0}, "r²SCAN with spin–orbit coupling": {"100 T nm": 1.1, "1000 T nm": 15.0}}}, "Fermi_surface": {"r²SCAN": {"rho_lambda_1e-16_ohm_m2": 8.98, "mean_speed_1e5_m_s": 3.67, "ballistic_conductance_1e15_S_m2": {"(001)": 0.758, "(110)": 0.835, "(111)": 0.885}}, "PBEsol": {"rho_lambda_1e-16_ohm_m2": 8.32, "mean_speed_1e5_m_s": 3.64, "ballistic_conductance_1e15_S_m2": {"(001)": 0.816, "(110)": 0.901, "(111)": 0.957}}, "LAK": {"rho_lambda_1e-16_ohm_m2": 10.1, "mean_speed_1e5_m_s": 3.67, "ballistic_conductance_1e15_S_m2": {"(001)": 0.686, "(110)": 0.746, "(111)": 0.779}}, "HSE06": {"rho_lambda_1e-16_ohm_m2": 10.5, "mean_speed_1e5_m_s": 4.16, "ballistic_conductance_1e15_S_m2": {"(001)": 0.663, "(110)": 0.715, "(111)": 0.744}}, "r²SCAN with spin–orbit coupling": {"rho_lambda_1e-16_ohm_m2": 11.1, "mean_speed_1e5_m_s": 3.27, "ballistic_conductance_1e15_S_m2": {"(001)": 0.609, "(110)": 0.677, "(111)": 0.719}}}, "at_0_K": {"Hall_coefficient_1e-10_m3_C": {"r²SCAN": {"equal_mean_free_paths": -0.636, "equal_relaxation_times": -1.69}}, "largest_change_of_a_component_with_finer_meshes_and_sheets_in_r²SCAN": {"equal_mean_free_paths": {"1e-10_m3_C": 0.028, "percent_of_the_largest_component": 4.5}, "equal_relaxation_times": {"1e-10_m3_C": 0.006, "percent_of_the_largest_component": 0.3}}}, "copper_calculated_likewise": {"Hall_coefficient_at_295_K_1e-10_m3_C": {"with_the_phonons'_scattering": {"r²SCAN": -0.399, "PBEsol": -0.389, "RPBE": -0.477}, "equal_mean_free_paths": {"r²SCAN": -0.357, "PBEsol": -0.358, "LAK": -0.35, "HSE06": -0.375}, "equal_relaxation_times": {"r²SCAN": -0.452, "PBEsol": -0.453, "LAK": -0.444, "HSE06": -0.472}}, "transverse_magnetoresistance_at_100_T_nm_percent": {"r²SCAN": 0.027, "PBEsol": 0.027, "LAK": 0.027, "HSE06": 0.028}}, "structure_in_r²SCAN": {"conventional_cell": {"lengths_A": [4.9676, 4.9676, 4.9676], "angles_deg": [90.0, 90.0, 90.0]}, "primitive_vectors_A": [[4.9676, 0.0, 0.0], [0.0, 4.9676, 0.0], [0.0, 0.0, 4.9676]], "fractional_sites": [["Mo", 0.25, 0.0, 0.5], ["Mo", 0.75, 0.0, 0.5], ["Mo", 0.5, 0.25, 0.0], ["Mo", 0.5, 0.75, 0.0], ["Mo", 0.0, 0.5, 0.25], ["Mo", 0.0, 0.5, 0.75], ["Ir", 0.0, 0.0, 0.0], ["Ir", 0.5, 0.5, 0.5]]}, "notes_on_the_results": {"doubts": ["In HSE06 the program warned of a possible lower state, with a gap or unpaired spins, though true metals can get that warning too. None was searched for.", "Its lattice has imaginary harmonic phonons at 295 K in r²SCAN, of up to 6.4i meV. Whether the real crystal keeps this structure wasn't calculated. In r²SCAN the program warned that its phonons hadn't converged with their meshes.", "The mean Hall coefficient's sign depends on the scattering: r²SCAN's for equal paths is the opposite of that for equal times, and so may be wrong.", "In r²SCAN its bands' parts of the mean Hall coefficient for equal paths nearly cancel, so unequal scattering could change even its sign."]}, "run_times": ["r²SCAN relaxation of the crystal, with a search for lower electronic states, in our DFT code (8 atoms): 94 s on 32 vCPUs (Intel Xeon).", "r²SCAN Fermi sheets at 295 K, with their orbits in a magnetic field, in our DFT code, in which at least one calculation stopped for want of memory: 25 s on 16 vCPUs (AMD EPYC).", "r²SCAN Fermi sheets at 295 K, with their orbits in a magnetic field, in our DFT code (8 atoms): 122 s on 16 vCPUs (AMD EPYC).", "r²SCAN Fermi sheets at 0 K, with their orbits in a magnetic field, in our DFT code, 2 runs (8 atoms): 48 to 53 s each on 16 vCPUs (AMD EPYC, Intel Xeon).", "PBEsol Fermi sheets at 295 K, with their orbits in a magnetic field, in our DFT code, in which at least one calculation stopped for want of memory: 49 s on 16 vCPUs (AMD EPYC 9755).", "PBEsol Fermi sheets at 295 K, with their orbits in a magnetic field, in our DFT code (8 atoms): 65 s on 16 vCPUs (Intel Xeon).", "LAK Fermi sheets at 295 K, with their orbits in a magnetic field, in our DFT code, in which at least one calculation stopped for want of memory: 25 s on 16 vCPUs (AMD EPYC).", "LAK Fermi sheets at 295 K, with their orbits in a magnetic field, in our DFT code (8 atoms): 112 s on 16 vCPUs (Intel Xeon).", "HSE06 Fermi sheets at 295 K, with their orbits in a magnetic field, in our DFT code, in which at least one calculation stopped for want of memory: 105 s on 16 vCPUs (Intel Xeon).", "HSE06 Fermi sheets at 295 K, with their orbits in a magnetic field, in our DFT code (8 atoms): 76 s on 16 vCPUs (Intel Xeon).", "r²SCAN with spin–orbit coupling Fermi sheets at 295 K, with their orbits in a magnetic field, in our DFT code, in which at least one calculation stopped for want of memory: 99 s on 16 vCPUs (AMD EPYC).", "r²SCAN with spin–orbit coupling Fermi sheets at 295 K, with their orbits in a magnetic field, in our DFT code (8 atoms): 52 s on 16 vCPUs (AMD EPYC).", "r²SCAN phonons and their Hall coefficient, in our DFT code (8 atoms): 948 s on 32 vCPUs (AMD EPYC).", "r²SCAN Fermi sheets at 295 K, for the sum over their triangles, in our DFT code (8 atoms): 1,394 s on 16 vCPUs (Intel Xeon).", "PBEsol Fermi sheets at 295 K, for the sum over their triangles, in our DFT code (8 atoms): 994 s on 16 vCPUs (Intel Xeon).", "LAK Fermi sheets at 295 K, for the sum over their triangles, in our DFT code (8 atoms): 519 s on 16 vCPUs (Intel Xeon).", "HSE06 Fermi sheets at 295 K, for the sum over their triangles, in our DFT code (8 atoms): 494 s on 16 vCPUs (Intel Xeon).", "r²SCAN with spin–orbit coupling Fermi sheets at 295 K, for the sum over their triangles, in our DFT code (8 atoms): 528 s on 16 vCPUs (AMD EPYC)."]}